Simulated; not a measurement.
{"formula": "Ti2InSb3", "space_group": "P-4m2", "property": "band gap", "method": {"name": "HSE06, without phonons or spin–orbit coupling", "program": "dft", "known_error": "In our tests HSE06 closed several narrow gaps, of up to 0.3 eV, and an optical one of 0.75 eV. A zero can also be false where the real crystal has a lower symmetry."}, "notes": ["The run keeps the crystal's symmetry, so it could miss a gap that needs orbitals or charges to order."], "caution": "The crystal's structure or ground state is in some doubt; see the notes after the results.", "structure": {"cell": {"a": 3.969, "c": 8.361}, "sites": [["Ti", "2g", 0, 0.5, 0.2679], ["In", "1a", 0, 0, 0], ["Sb", "1b", 0.5, 0.5, 0], ["Sb", "2g", 0, 0.5, 0.6184]], "relaxed_in": "r²SCAN", "starting_structure": "a guess, made by putting other elements into a structure that a learned potential had relaxed, and scaling its cell"}, "values": {"band_gap_eV": 0.0, "sizes_of_the_largest_moments_within_atomic_spheres_μB": {"Ti": 0.55}}, "ground_state": {"method": "r²SCAN", "program": "dft", "energy_above_hull_meV_per_atom": 164, "band_gap_eV": 0.0, "band_gap_with_spin_orbit_eV": 0.0, "magnetic_order": "antiferromagnetic"}, "notes_on_the_results": {"notes": ["The remaining notes are on the crystal's structure and ground state.", "Only some starts reach its moments, and DFT often gives such a metal moments that the real one lacks, so this one's may not be real."]}, "run_times": {"this_property": ["HSE06 single point with band energies (12 atoms, 64 k-points, bands at 9 k-points, spin-polarised): 73 s on 16 vCPUs (AMD EPYC).", "HSE06 single point (12 atoms, 64 k-points, spin-polarised): 59 s on 16 vCPUs (AMD EPYC).", "Together these used 35 vCPU-minutes."]}}